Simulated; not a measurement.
{"formula": "CeAl2", "space_group": "Fd-3m", "property": "relaxed structure and ground state", "method": {"name": "vdW-DF3-opt2", "program": "VASP 6.6.1", "in_general": "The crystal is relaxed with density functional theory in VASP, a plane-wave PAW code, using vdW-DF3-opt2, a nonlocal van der Waals functional, with spin. DFT starts from a learned potential's guess (PET-MAD or PET-OMat) where that lies near the starting structure, and from the starting structure too where the guess goes far. A few collinear magnetic orders are tried wherever a moment survives, and the relaxation keeps the starting symmetry unless such an order lowers it. All this is at 0 K, for perfectly ordered crystals, without zero-point energy, spin–orbit coupling or a Hubbard U. VASP gives the energies, forces and stresses, and our own optimiser moves the atoms and the cell, with the stress corrected for the finite cutoff.", "caveats": ["A partly filled f shell can have several states, which VASP didn't search, so this one may not be the lowest. We haven't tested this functional against measurements on such crystals."]}, "notes": ["Ce's 4f electrons are in the valence. Functionals often place such levels poorly, and we haven't tested vdW-DF3-opt2 on them.", "A partly filled f shell can have several states, which VASP didn't search, so this one may not be the lowest. We haven't tested this functional against measurements on such crystals."], "values": {"volume_Å3_per_atom": 20.68, "density_g_per_cm3": 5.2, "formation_energy_eV_per_atom": -0.449, "band_gap_eV": 0.0, "magnetic_order": "ferromagnetic", "net_spin_moment_μB_per_formula_unit": 0.91, "largest_atomic_spin_moment_μB": 0.76}, "structure": {"origin_choice": 2, "cell": {"a": 7.917}, "sites": [["Ce", "8a", 0.125, 0.125, 0.125], ["Al", "16d", 0.5, 0.5, 0.5]], "relaxed_in": "vdW-DF3-opt2", "starting_structure": "a measured one from the Crystallography Open Database", "before_relaxation": {"space_group": "Fd-3m", "origin_choice": 2, "cell": {"a": 8.05}, "sites": [["Ce", "8a", 0.125, 0.125, 0.125], ["Al", "16d", 0.5, 0.5, 0.5]]}}, "measured": ["Measured at an unlisted temperature: a = 8.050 Å (Lees and Coles, Journal of Magnetism and Magnetic Materials 116, 386, 1992; COD 1540243). The relaxed volume is 4.9% smaller."], "notes_on_the_results": {"notes": ["Relaxed CeAl₂: space group Fd-3m, 6 atoms in the primitive cell, 20.68 Å³ per atom, 5.20 g/cm³", "Neighbours: Ce has 12 Al at 3.28 Å and 4 Ce at 3.43 Å. Al has 6 Al at 2.80 Å and 6 Ce at 3.28 Å [icosahedron].", "Formation energy: −0.449 eV per atom, from fcc Ce (space group Fm-3m) and fcc Al (space group Fm-3m).", "Magnetism: ferromagnetic, with a net moment of 0.91 μB per formula unit (μ₀M = 0.171 T). The moments within atomic spheres, whose radii are about 0.4 of each atom's shortest bond and so grow with it, are Ce 0.76 μB.", "This is the lowest state found from seven collinear starts. On the structure relaxed from parallel spins, rougher runs with fewer k-points give the states these energies in meV per Ce, by the share of Ce–Ce pairs that are opposed: parallel, 0; 1/4 at 3.43 Å and 7/12 at 6.56 Å, +12.2; 1/4 at 3.43 Å and 3/4 at 6.56 Å, +16.2; half at 3.43 Å and half at 6.56 Å (0.6 μB on Ce), +17.2. With the full k-points, and relaxed only where that promised a gain, the best other state of short period lies 16.3 meV per Ce higher. An order that turns over less often, as with two layers up and two down, or unevenly, as with one spin in four, lies closer to parallel spins, at +15.0 meV per Ce with the full k-points, but isn't counted as the best other state. The list leaves out further states, from +22 up.", "Band gap (vdW-DF3-opt2): none, so it is a metal. The density of states at the Fermi level, averaged over about 0.1 eV, is 2.04 per eV per atom. Its spin polarisation is 62%, in favour of the majority spin."]}, "run_times": {"this_calculation": ["VASP, vdW-DF3-opt2 single point, 11 runs: from 35 s (6 atoms, 4×4×4 k-mesh, spin-polarised, light settings) to 5.8 min (12 atoms, 256 k-points, spin-polarised) on 16 vCPUs, summing to 23 min.", "VASP, vdW-DF3-opt2 single point, 2 runs (24 atoms, spin-polarised): 7.3 min (64 k-points, light settings) and 10 min (128 k-points) on 32 vCPUs (AMD EPYC).", "The learned potential PET-OMat, finite-difference Hessian to precondition DFT's relaxation (6 atoms): 12 s on 4 vCPUs (AMD EPYC).", "VASP, vdW-DF3-opt2 relaxation (6 atoms, 6×6×6 k-mesh, spin-polarised, 3 steps): 89 s on 16 vCPUs (AMD EPYC).", "VASP, vdW-DF3-opt2 single point with band energies (6 atoms, 8×8×8 k-mesh, bands at 45 k-points, spin-polarised): 2.8 min on 16 vCPUs (AMD EPYC).", "Together these used 17 vCPU-hours."]}}